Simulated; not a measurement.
{"material": "amorphous SiO₂/largely crystalline HfO₂ with an oxide layer of 75% Ac and 25% Eu", "family": "dipole layers between amorphous silica and largely crystalline hafnia", "design": {"dopant": "Eu", "codopant": "Ac", "share": 75}, "added_cations_1e14_per_cm2": {"Ac": 5.44, "Eu": 1.81}, "method": "Learned potentials made this structure. NEP89 quenched the two films, and PET-MAD relaxed them, and then, with every mass set to 25 u, melted the middle of the stack at 5000 K, held it at 3200 K for 4.5 ps, cooled it to 1400 K in 9 ps and then to 100 K, and relaxed it. r²SCAN in VASP at 420 eV (PAW, Γ point, dipole correction) then relaxed it for up to 12 steps, towards 0.12 eV/Å. Atoms tagged 0 stayed where the potentials put them, and those tagged 2 moved as one body. A threshold shift is the vacuum step of a blank, which is the same stack with a layer of HfO₂, less this stack's. The learned potential is poor for open 4f shells, so it melted Y in place of Eu, and only the DFT relaxation tells the two apart. There Eu is trivalent, with its 4f electrons held in the core, so their levels are left out of the gap. Our DFT code has no PAW file of Eu, Gd or Yb with 4f in the core, so VASP calculated these cells. The undoped ones are our DFT code's.", "check_against_measurements": "This method missed its check: for six elements, differences between mean shifts were 0.32 V off, where 0.25 was allowed and predicting no change gives 0.44. That supports a large change's direction, and not its size. The other quantities are unchecked. No measured shift was compared for Ac. No measured shift was compared for Eu.", "limits": "There is no silicon channel, gate metal or fixed charge, and the layer was put at the interface by hand. The potentials have no explicit long-range electrostatics. PET-MAD's energies favour large dipoles more than r²SCAN's do, so it probably exaggerates differences between layers. The slab's free faces can set its gap. The melt's height is fixed by an assumed volume for each oxide, which the added thickness mostly repeats.", "note": "This is one small glass. Its step scatters from glass to glass by 0.6 to 1.2 V, depending on the layer, so only the mean of many is a prediction. A state's shares are of its weight inside VASP's PAW spheres, and another division would give other shares.", "zero_of_the_shifts": "The blank only adds HfO₂ to HfO₂, which should shift nothing, yet its vacuum step lies 0.26 ± 0.05 V from that of the stack with no layer, for an unknown cause. So the zero of these shifts is unsure by about that much, and those from the blank were mostly more negative than the measured ones.", "threshold_shift_of_all_cells_V": {"mean": -0.591, "standard_error": 0.068, "cells": 127, "mean_from_the_stack_with_no_layer": -0.326}, "r2SCAN": {"vacuum_step_hafnia_less_silica_eV": -1.261, "slab_gap_eV": 3.927, "highest_filled_state_shares": {"O": 0.96, "Si": 0.01, "Hf": 0.01, "Ac": 0.02, "Eu": 0.0}, "lowest_empty_state_shares": {"O": 0.25, "Si": 0.0, "Hf": 0.74, "Ac": 0.01, "Eu": 0.0}, "threshold_shift_V": 0.494, "largest_force_left_eV_per_angstrom": 0.07, "dopants": {"Ac": {"effective_coordination_number": 5.43, "oxygen_bond_angstrom": 2.505, "share_of_its_oxygens_on_Si": 0.45, "share_of_its_oxygens_on_Hf": 0.66}, "Eu": {"effective_coordination_number": 4.86, "oxygen_bond_angstrom": 2.303, "share_of_its_oxygens_on_Si": 0.8, "share_of_its_oxygens_on_Hf": 0.3}}, "Si_O_Si_bridges": 39, "oxygens_on_one_Si": 18, "O_O_bonds": 0}, "structure_from_the_learned_potentials": {"cell_angstrom": [10.5, 10.5, 30.0], "elements": "O Si Si O O Si Si O O Si O O O O O O Si Si O O O O O Si O O O O O Si O O Si Si Si O O O O O Si O Si O O Si O Si O O O O O O Si Si Si O Si O Si O O O O O Si Si Si O O O O O Hf O O O O O Hf O Hf O Hf O O O O Hf O O O O O Hf O Hf Hf O Hf O O Hf Hf O O O O Hf O O Hf O O Hf Hf O Hf Hf O Hf Hf O O O Hf O O O O Hf O Hf O O Hf Hf O O O O O O Ac O O Ac Ac Ac O Ac Ac O O O O O Eu Eu O O O O", "tags": "10001001011011011111001100001111101001110010110010011001110010110010011122221221212122121122222112222121121211221221121211111121211221122211111111111111111111111111", "positions_angstrom": [[1.111, 7.765, 12.582], [0.858, 0.258, 6.662], [0.683, 7.931, 6.314], [0.767, 7.976, 7.944], [4.244, 4.537, 17.413], [5.648, 7.048, 6.569], [1.409, 3.101, 6.727], [0.012, 6.565, 14.708], [6.904, 7.275, 5.516], [4.679, 8.217, 13.015], [5.128, 8.859, 14.386], [8.52, 2.298, 8.19], [5.356, 1.554, 12.852], [10.239, 0.65, 12.58], [2.857, 6.079, 8.034], [5.795, 8.481, 11.874], [0.937, 7.787, 14.208], [5.583, 3.761, 16.835], [9.792, 6.084, 11.139], [1.837, 9.224, 10.367], [10.346, 3.455, 6.469], [1.143, 9.414, 5.78], [2.218, 2.067, 10.822], [9.164, 7.136, 10.076], [4.306, 6.373, 5.913], [8.108, 4.556, 6.968], [7.948, 8.412, 7.601], [8.141, 2.042, 5.716], [7.809, 7.609, 10.894], [7.918, 2.814, 9.639], [10.282, 4.053, 12.76], [2.501, 6.706, 10.571], [7.047, 9.048, 11.057], [8.178, 8.204, 5.98], [8.721, 0.483, 12.992], [1.36, 10.481, 8.185], [1.685, 6.778, 5.786], [3.429, 4.226, 9.791], [6.535, 9.535, 9.618], [4.724, 6.612, 13.27], [8.206, 0.493, 6.27], [6.148, 6.028, 7.717], [10.175, 4.478, 11.238], [6.993, 0.261, 7.365], [6.771, 3.444, 17.989], [2.88, 9.1, 16.17], [1.627, 2.932, 8.314], [8.802, 3.104, 6.793], [9.971, 8.548, 9.823], [5.395, 8.51, 7.298], [6.852, 3.969, 9.219], [9.076, 3.532, 10.486], [4.945, 6.279, 10.061], [9.749, 0.4, 6.784], [2.838, 5.842, 6.44], [2.085, 3.308, 9.824], [6.579, 2.358, 12.191], [6.635, 3.983, 12.379], [6.639, 9.308, 8.033], [1.596, 1.596, 6.094], [2.195, 8.012, 11.419], [2.412, 4.269, 6.154], [7.902, 10.062, 11.923], [7.026, 1.902, 10.644], [9.667, 7.594, 5.791], [8.064, 9.692, 5.275], [3.492, 5.834, 9.553], [0.899, 9.18, 9.035], [7.376, 5.182, 8.285], [8.516, 6.148, 8.952], [0.996, 4.366, 10.36], [7.912, 1.915, 13.102], [4.552, 6.62, 22.914], [4.222, 8.37, 24.724], [3.073, 10.12, 24.298], [7.031, 4.87, 24.678], [8.335, 2.223, 19.826], [9.475, 8.373, 24.722], [7.073, 10.124, 22.719], [9.989, 3.832, 18.408], [0.41, 1.371, 23.192], [8.796, 6.062, 16.644], [5.666, 4.87, 23.2], [7.005, 8.306, 16.366], [3.076, 3.12, 24.296], [1.778, 4.876, 24.674], [5.547, 4.942, 21.019], [7.079, 6.614, 22.717], [1.18, 1.344, 15.018], [8.342, 0.698, 21.153], [4.549, 3.12, 22.905], [4.548, 10.123, 22.914], [9.801, 6.624, 22.909], [1.777, 1.371, 24.664], [9.474, 4.876, 24.725], [4.392, 8.308, 19.131], [5.6, 8.244, 20.996], [8.329, 6.621, 24.302], [5.664, 1.373, 23.203], [9.472, 1.366, 24.72], [8.328, 3.122, 24.307], [6.253, 4.686, 15.697], [1.824, 3.124, 22.712], [1.336, 6.459, 20.581], [8.618, 2.273, 17.677], [7.08, 3.121, 22.72], [6.233, 1.377, 21.09], [9.8, 3.125, 22.916], [3.177, 6.777, 19.954], [10.141, 0.292, 15.797], [9.794, 10.121, 22.904], [7.033, 8.37, 24.67], [0.538, 3.144, 19.991], [1.824, 10.118, 22.711], [1.828, 6.62, 22.712], [6.611, 3.273, 20.215], [9.174, 5.805, 18.549], [4.218, 1.375, 24.724], [6.752, 6.641, 20.504], [3.076, 6.62, 24.3], [7.912, 4.972, 19.994], [7.536, 9.283, 18.08], [4.054, 4.951, 19.373], [5.69, 9.7, 18.613], [0.333, 6.793, 18.868], [10.475, 9.024, 14.629], [0.415, 4.875, 23.197], [1.911, 1.792, 19.26], [1.781, 8.373, 24.669], [8.578, 9.932, 19.798], [8.026, 7.453, 19.138], [8.328, 10.12, 24.3], [7.03, 1.375, 24.679], [8.861, 7.724, 15.478], [7.554, 0.644, 17.223], [4.221, 4.866, 24.719], [0.414, 8.374, 23.194], [5.662, 8.372, 23.2], [2.984, 9.643, 19.589], [9.407, 9.098, 17.013], [9.061, 2.41, 15.756], [10.415, 1.367, 21.069], [7.564, 6.771, 14.199], [3.799, 8.124, 17.101], [2.576, 1.859, 16.888], [3.669, 10.483, 15.768], [2.152, 4.418, 19.666], [1.998, 0.859, 12.694], [3.608, 1.04, 20.708], [6.015, 0.504, 15.128], [0.572, 8.234, 21.114], [0.533, 9.606, 19.131], [8.675, 4.397, 14.409], [10.294, 1.114, 17.678], [4.68, 2.986, 19.626], [2.386, 8.115, 14.913], [0.188, 4.841, 21.102], [8.46, 10.386, 14.506], [5.667, 6.838, 15.474], [6.192, 5.985, 11.718], [1.569, 9.789, 16.876], [4.962, 2.369, 16.281], [3.351, 8.814, 12.282], [5.484, 6.489, 18.899]]}, "structure_after_r2SCAN": {"cell_angstrom": [10.5, 10.5, 30.0], "elements": "O Si Si O O Si Si O O Si O O O O O O Si Si O O O O O Si O O O O O Si O O Si Si Si O O O O O Si O Si O O Si O Si O O O O O O Si Si Si O Si O Si O O O O O Si Si Si O O O O O Hf O O O O O Hf O Hf O Hf O O O O Hf O O O O O Hf O Hf Hf O Hf O O Hf Hf O O O O Hf O O Hf O O Hf Hf O Hf Hf O Hf Hf O O O Hf O O O O Hf O Hf O O Hf Hf O O O O O O Ac O O Ac Ac Ac O Ac Ac O O O O O Eu Eu O O O O", "tags": "10001001011011011111001100001111101001110010110010011001110010110010011122221221212122121122222112222121121211221221121211111121211221122211111111111111111111111111", "positions_angstrom": [[1.077, 7.675, 12.541], [0.858, 0.258, 6.662], [0.683, 7.931, 6.314], [0.767, 7.976, 7.944], [4.281, 4.54, 17.3], [5.648, 7.048, 6.569], [1.409, 3.101, 6.727], [-0.024, 6.438, 14.678], [6.904, 7.275, 5.516], [4.658, 8.11, 13.006], [5.112, 8.73, 14.382], [8.52, 2.298, 8.19], [5.452, 1.44, 12.837], [10.286, 0.435, 12.428], [2.857, 6.079, 8.034], [5.782, 8.41, 11.878], [0.884, 7.664, 14.162], [5.571, 3.649, 16.76], [9.877, 6.092, 11.029], [1.855, 9.152, 10.344], [10.346, 3.455, 6.469], [1.143, 9.414, 5.78], [2.335, 1.996, 10.761], [9.177, 7.151, 10.04], [4.306, 6.373, 5.913], [8.108, 4.556, 6.968], [7.948, 8.412, 7.601], [8.141, 2.042, 5.716], [7.83, 7.589, 10.881], [7.936, 2.821, 9.636], [10.291, 4.077, 12.721], [2.514, 6.637, 10.565], [7.016, 8.994, 11.05], [8.178, 8.204, 5.98], [8.782, 0.399, 12.905], [1.36, 10.481, 8.185], [1.685, 6.778, 5.786], [3.488, 4.194, 9.744], [6.498, 9.492, 9.613], [4.679, 6.504, 13.219], [8.206, 0.493, 6.27], [6.148, 6.028, 7.717], [10.225, 4.486, 11.201], [6.993, 0.261, 7.365], [6.763, 3.356, 17.911], [2.85, 9.041, 16.04], [1.627, 2.932, 8.314], [8.802, 3.104, 6.793], [9.952, 8.586, 9.788], [5.395, 8.51, 7.298], [6.852, 3.969, 9.219], [9.102, 3.573, 10.433], [4.963, 6.288, 10.014], [9.749, 0.4, 6.784], [2.838, 5.842, 6.44], [2.152, 3.26, 9.816], [6.652, 2.267, 12.169], [6.666, 3.883, 12.379], [6.639, 9.308, 8.033], [1.596, 1.596, 6.094], [2.182, 7.938, 11.403], [2.412, 4.269, 6.154], [7.858, 10.028, 11.886], [7.06, 1.867, 10.599], [9.667, 7.594, 5.791], [8.064, 9.692, 5.275], [3.514, 5.807, 9.537], [0.899, 9.18, 9.035], [7.376, 5.182, 8.285], [8.508, 6.165, 8.922], [1.07, 4.306, 10.379], [8.042, 1.869, 12.999], [4.51, 6.575, 22.792], [4.18, 8.324, 24.603], [3.031, 10.075, 24.178], [6.988, 4.825, 24.557], [8.262, 2.128, 19.736], [9.433, 8.328, 24.601], [7.031, 10.078, 22.598], [9.98, 3.739, 18.396], [0.367, 1.325, 23.071], [8.76, 5.95, 16.636], [5.624, 4.824, 23.079], [6.996, 8.2, 16.354], [3.034, 3.075, 24.175], [1.736, 4.83, 24.554], [5.502, 4.898, 20.917], [7.037, 6.569, 22.596], [1.064, 1.243, 14.928], [8.304, 0.637, 21.053], [4.507, 3.075, 22.784], [4.506, 10.078, 22.793], [9.758, 6.579, 22.788], [1.735, 1.325, 24.544], [9.432, 4.83, 24.604], [4.377, 8.241, 19.003], [5.575, 8.162, 20.907], [8.287, 6.575, 24.181], [5.622, 1.327, 23.082], [9.43, 1.321, 24.599], [8.285, 3.076, 24.186], [6.256, 4.518, 15.589], [1.782, 3.079, 22.591], [1.347, 6.403, 20.465], [8.612, 2.183, 17.613], [7.037, 3.076, 22.599], [6.191, 1.338, 21.01], [9.758, 3.079, 22.795], [3.192, 6.726, 19.849], [10.097, 0.17, 15.744], [9.751, 10.075, 22.782], [6.991, 8.325, 24.549], [0.566, 3.093, 19.947], [1.782, 10.072, 22.59], [1.786, 6.575, 22.591], [6.586, 3.213, 20.111], [9.176, 5.709, 18.517], [4.176, 1.33, 24.603], [6.726, 6.577, 20.398], [3.034, 6.574, 24.179], [7.867, 4.891, 19.929], [7.536, 9.186, 18.035], [4.048, 4.908, 19.269], [5.7, 9.63, 18.584], [0.33, 6.714, 18.779], [10.414, 8.888, 14.596], [0.372, 4.829, 23.076], [1.869, 1.751, 19.177], [1.738, 8.327, 24.548], [8.548, 9.85, 19.745], [8.047, 7.364, 19.103], [8.285, 10.074, 24.18], [6.988, 1.329, 24.558], [8.829, 7.598, 15.455], [7.586, 0.527, 17.188], [4.178, 4.821, 24.598], [0.371, 8.329, 23.073], [5.62, 8.326, 23.079], [2.964, 9.535, 19.46], [9.378, 8.991, 16.974], [8.948, 2.338, 15.713], [10.352, 1.333, 20.987], [7.542, 6.695, 14.179], [3.812, 8.098, 16.983], [2.482, 1.804, 16.772], [3.568, 10.425, 15.535], [2.161, 4.386, 19.619], [2.06, 0.771, 12.668], [3.644, 0.946, 20.539], [6.033, 0.389, 15.091], [0.542, 8.151, 21.024], [0.501, 9.544, 19.036], [8.631, 4.307, 14.36], [10.286, 1.046, 17.581], [4.67, 2.958, 19.502], [2.338, 7.99, 14.854], [0.163, 4.821, 21.002], [8.482, 10.34, 14.427], [5.572, 6.709, 15.532], [6.232, 5.906, 11.705], [1.543, 9.706, 16.776], [4.92, 2.25, 16.269], [3.333, 8.73, 12.281], [5.486, 6.445, 18.777]]}, "run_times": ["melt and quench of 2 cells with the learned potential PET-MAD, 64 runs (164 atoms): 3,180 to 7,196 s each on 4 vCPUs (AMD EPYC).", "r²SCAN relaxation in VASP, 128 runs (164 atoms): 1,221 to 12,076 s each on 16 vCPUs (AMD EPYC, Intel Xeon).", "HSE06 single point in VASP, 4 runs (164 atoms): 1,514 to 2,201 s each on 16 vCPUs (AMD EPYC)."]}